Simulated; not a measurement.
{"formula": "Li2VSiO5", "space_group": "P4/nmm", "property": "lattice thermal conductivity", "of": {"temperature_K": 300}, "method": {"name": "the phonons' Boltzmann equation with three-phonon, four-phonon and isotope scattering but none by spins, and wave-like tunnelling between branches, on forces from r²SCAN+U", "program": "The DFT code, phono3py 4.13 and FourPhonon 1.3, with our own scripts for the force constants", "known_error": "In our tests near 300 K, some in PBEsol, crystals that were too anharmonic for this method or had imaginary modes came out at 0.3 to 4 times the measured value."}, "notes": ["An element's sites are numbered in the order in which the structure lists them.", "Wavevectors q are in the reciprocal axes of the conventional cell.", "The remaining notes are on the crystal's structure and ground state.", "r²SCAN+U can choose the wrong magnetic order, or give one to a crystal that really has none.", "A U can give moments to a compound with one d electron that really has none, as it does the metal SrVO₃, and VO₂, whose ions really pair."], "caution": "Some of these results are doubtful; see the notes after them.", "structure": {"origin_choice": 2, "cell": {"a": 6.339, "c": 4.455}, "sites": [["Li", "4d", 0, 0, 0], ["V", "2c", 0.25, 0.25, 0.4164], ["Si", "2b", 0.75, 0.25, 0.5], ["O", "2c", 0.25, 0.25, 0.784], ["O", "8i", 0.25, 0.5438, 0.2814]], "relaxed_in": "r²SCAN+U (U = 1 eV on V)", "starting_structure": "a measured one from the Crystallography Open Database"}, "values": {"conductivity_W_per_m_K": null}, "ground_state": {"method": "r²SCAN+U", "program": "dft", "energy_above_hull_meV_per_atom": 0, "magnetic_order": "antiferromagnetic"}, "notes_on_the_results": {"notes": ["The conductivity isn't settled, since the calculation gives its phonons a mean width of 10.7% of their frequencies, which is too wide for the method, whose limit is 8%. That width may be the method's error, since the crystal has stiff bonds, with phonons up to 1062 cm⁻¹, and where such bonds swing, as in a molecular ion, this method can overstate four-phonon scattering. Without four-phonon scattering, whose calculated rates are unsure once they are so high, the mean width would be 3.0%. The fitted force constants give no imaginary phonon.", "The solution itself came to 2.93 W/(m K), as a mean over directions. That and the figures below may be far off, and count as no values. In our tests, crystals that were too anharmonic mostly came out at 0.4 to 0.9 times their measured conductivities, but CuI at 4 times. The force constants were fitted to the forces in 34 randomly displaced supercells, with Born charges found by perturbation theory with PBEsol+U, on the crystal as relaxed in that, with a U of 2.4 eV on V.", "By direction, the solution came to 3.18 W/(m K) in the plane of a and b, and 2.44 along c.", "The forces are those of the antiferromagnetic state that was calculated, at 0 K. Its spins or orbitals then have less symmetry than the crystal, so the fit averages the force constants over their domains, and misses the harmonic forces by 0.4%. Heat that the spins carry is left out, and so is their scattering of phonons. That scattering would lower the lattice's part, above all where the spins are disordered. In our test at 300 K, MnF₂, MnO and MnTe, and NiO and Fe₂O₃ with a U, came out at 0.7 to 1.4 times their measured conductivities, but Cr₂O₃ at 3.4 times.", "The heat capacity is 2.85 MJ/(m³ K). In displacements as large as classical thermal motion's, the cubic forces are 15% of the harmonic ones. The strongest bonds set that figure, which says little of a loosely held atom. Over all the modes, most of which carry little heat, the phonons' widths are on average 10.7% of their frequencies, and would be 3.0% without four-phonon scattering. Four-phonon collisions make 33% of the scattering of those that carry the heat.", "Half of the heat is carried by phonons below 83 cm⁻¹, and nine tenths below 475, in a spectrum that reaches 1062 and whose widest gap runs from 672 to 867. Half is carried by free paths of over 6.6 nm, in modes that hold 0.57% of the heat capacity. Half is carried by phonons that are faster than 3.8 km/s, and half by those that live longer than 1.3 ps. These medians follow whichever modes still carry the heat, so more scattering can raise them.", "By frequency, in steps of 100 cm⁻¹ from zero, the shares of the heat are 54, 15, 11, 7, 5 and 4%, with 4% above 600. By branch, counted from the lowest at each wavevector, the first 6 carry 22, 26, 7, 4, 1 and 1%, and the other 48 together 39%.", "These are the 8 modes with the largest shares of the heat on this mesh of 441 wavevectors, each with its number of equivalent wavevectors, its frequency, speed and lifetime, and their joint share: branch 2 at q = (1/7, 0, 0), ×4, 36 cm⁻¹, 4.7 km/s, 26 ps, 9.2%; branch 1 at q = (1/7, 0, 1/9), ×8, 45 cm⁻¹, 3.8 km/s, 19 ps, 8.4%; branch 2 at q = (1/7, 1/7, 0), ×4, 57 cm⁻¹, 5.1 km/s, 11 ps, 4.1%; branch 2 at q = (1/7, 0, 1/9), ×8, 51 cm⁻¹, 4.2 km/s, 7.4 ps, 4.0%; branch 1 at q = (1/7, 0, 0), ×4, 35 cm⁻¹, 4.6 km/s, 11 ps, 3.7%; branch 2 at q = (1/7, 1/7, 1/9), ×8, 68 cm⁻¹, 4.8 km/s, 5.9 ps, 3.6%; branch 1 at q = (1/7, 1/7, 1/9), ×8, 53 cm⁻¹, 3.7 km/s, 9.7 ps, 3.5%; branch 3 at q = (0, 0, 1/9), ×2, 51 cm⁻¹, 6.0 km/s, 9.5 ps, 3.2%. The modes nearest Γ also stand for the longer waves that the mesh misses, so their shares, and those of the lowest frequencies, depend on the mesh. The four-phonon rates are sampled at random, so the lifetime and share of a mode that is scattered mostly that way can be far off.", "It would be 101% higher without four-phonon scattering, 1% higher with one isotope of each element, and the same by relaxation times. The rise without four-phonon scattering is more than those collisions' share suggests, partly since it rests on modes with little other scattering, which are sampled coarsely. Tunnelling between modes gives 24% of it, or 0.70 W/(m K), which is left out of the shares of the heat above. Our own correction for the longest sound waves, which phono3py's mesh samples poorly, gives 12% of the conductivity. In grains of 100 nm, whose walls scatter every phonon, it is 2.46 W/(m K), or 84% as much. That includes 0.70 W/(m K) of tunnelling, which was calculated again with the walls' scattering added to the modes' widths. Of the heat in those grains, tunnelling aside, half is carried below 142 cm⁻¹ and nine tenths below 500, and the lowest three branches carry 44%. With tunnelling, the conductivity within such a grain is 2.70 W/(m K) along a, 2.70 along b and 2.00 along c. Tunnelling isn't calculated again for the mean values without four-phonon scattering and with one isotope of each element, but is held at 0.70 W/(m K).", "By the fitted force constants, the lowest optical mode at Γ is 101 cm⁻¹, with 54% of its kinetic energy on Li and 44% on O (41% on O1); and the lowest mode of the waves that double the cell, at Z, is 30 cm⁻¹, moving the atoms mostly perpendicular to c, with 51% of its kinetic energy on O (36% on O1 and 15% on O2), 33% on Li and 15% on V. Under 40 cm⁻¹ the fit can be off by tens of cm⁻¹, and can hide a weak instability. A mode can be low because its atoms are heavy, so these shares needn't show which atom is held most loosely.", "At 300 K its phonons are strongly damped. Heat then also shifts their frequencies, which is left out, and can change the value by a third or more. The widths and the four-phonon share may be too high, and the conductivity too low, since the crystal has stiff bonds, with phonons up to 1062 cm⁻¹, and where such bonds swing, as in a molecular ion, this method can overstate four-phonon scattering.", "A separate calculation of its harmonic spectrum, by frozen waves, found no imaginary mode at its own wavevectors."]}, "run_times": {"this_property": ["Drawing of randomly displaced supercells: 4 s on 4 vCPUs (AMD EPYC).", "r²SCAN+U single point, 38 runs (spin-polarised): from 19 s (108 atoms, 3 k-points) to 2.5 min (180 atoms, 2×2×2 k-mesh) on 16 vCPUs (AMD EPYC), summing to 31 min.", "PBEsol+U single point, 2 runs (36 atoms, 24 k-points, spin-polarised): 14 to 17 s each on 4 vCPUs (AMD EPYC).", "PBEsol+U single point (36 atoms, 108 k-points, spin-polarised): 20 s on 16 vCPUs (AMD EPYC).", "PBEsol+U search for the lowest filling of the orbitals (36 atoms, 8 k-points, spin-polarised, light settings): 13 s on 4 vCPUs (AMD EPYC).", "PBEsol+U relaxation (36 atoms, 24 k-points, spin-polarised, 6 steps): 19 s on 16 vCPUs (AMD EPYC).", "PBEsol+U single point with band energies, 2 runs (36 atoms, 108 k-points, spin-polarised): 22 s (bands at 30 k-points) and 30 s (bands at 53 k-points) on 16 vCPUs (AMD EPYC).", "PBEsol+U DFPT permittivity and Born charges with their ground state (36 atoms, 54 k-points, further k-points of its own for the field's response, spin-polarised): 97 s on 16 vCPUs (AMD EPYC).", "phono3py and FourPhonon, phonon Boltzmann transport with three-phonon scattering and randomly sampled four-phonon processes, after a fit of force constants to given forces (18 atoms, 441 three-phonon q-points): 2.5 min on 16 vCPUs (AMD EPYC).", "Together these used 9.9 vCPU-hours."]}}